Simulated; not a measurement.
{"formula": "Ag14AuAl", "space_group": "Amm2", "property": "Bader charges", "method": {"name": "r²SCAN, with Bader's analysis of the density", "program": "our DFT code", "known_error": "In our tests on over 100 crystals, our DFT code's and VASP's mean charges of an element differed by 0.01 e in the median, and by about 0.3 e at most, in perchlorates, where our DFT code's match a calculation with all the electrons."}, "notes": ["Sites are numbered by element in the order of the structure's list, and are given only where an element's atoms differ by 0.05 e or more.", "A Bader charge is not an oxidation state: in a salt it's usually smaller, and in an alloy it also counts how the atoms share the space.", "Our own script averages the atoms' charges, and gives any maximum of the density on a bond between two like atoms of a non-metal or metalloid to those atoms.", "Electrons between the atoms, as in an electride, count as an atom's unless the density has a maximum there.", "The values leave out spin–orbit coupling."], "structure": {"cell": {"a": 9.474, "b": 5.741, "c": 10.087}, "sites": [["Ag", "2a", 0, 0, 0.001], ["Ag", "2a", 0, 0, 0.5], ["Ag", "4c", 0.2473, 0, 0.6655], ["Ag", "4c", 0.2522, 0, 0.1671], ["Ag", "4d", 0, 0.249, 0.2513], ["Ag", "4e", 0.5, 0.2498, 0.5808], ["Ag", "8f", 0.2525, 0.2479, 0.4154], ["Au", "2b", 0.5, 0, 0.8301], ["Al", "2b", 0.5, 0, 0.3296]], "relaxed_in": "r²SCAN", "starting_structure": "a calculated one from the Alexandria database"}, "values": {"mean_charges_e": {"Ag": -0.03, "Au": -0.62, "Al": 1.07}, "charges_of_unlike_sites_e": {"Ag1": -0.02, "Ag2": 0.0, "Ag3": 0.04, "Ag4": -0.08, "Ag5": 0.0, "Ag6": -0.08, "Ag7": -0.05}, "mean_basin_volumes_Å3": {"Ag": 17.3, "Au": 20.9, "Al": 11.8}}, "ground_state": {"method": "r²SCAN", "program": "our DFT code", "energy_above_hull_meV_per_atom": 26, "magnetic_order": "none"}, "run_times": {"this_property": ["Our DFT code, r²SCAN single point with Bader charges (16 atoms, 864 k-points): 59 s on 16 vCPUs (AMD EPYC)."]}}